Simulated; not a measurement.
{"formula": "ZnTiO3", "space_group": "P-1", "property": "refractive index and optical absorption", "method": {"name": "r²SCAN by independent particles, moved to HSE06's gap, without excitons, local fields, phonons or spin–orbit coupling", "program": "dft", "known_error": "In our tests on 54 crystals with direct gaps over 1.2 eV, it missed the refractive index measured below the gap by 3% on average, while Abbe numbers were about a quarter too high, and absorption near the edge was often only half the measured."}, "notes": ["The onsets share the error of HSE06's gap. In our tests on 35 oxides of early transition metals to which it gave over 4 eV, HSE06's gap was always wider than the measured one, mostly an edge of absorption, by 1.0 eV on average.", "Coordinates of k are in the reciprocal axes of the conventional cell.", "The remaining notes are on the crystal's structure and ground state.", "In a wide-gap oxide of Ti, V, Nb, Ta, Mo or W, the gap in r²SCAN is typically 0 to 15% below the measured edge of absorption, by our tests."], "values": {"refractive_index_at_long_wavelengths": 1.89, "electronic_permittivity": 3.59, "refractive_index_at_589_nm": 1.94, "refractive_index_at_589_nm_by_polarisation": {"at 34° from c": 1.86, "at 39° from a": 1.91, "at 52° from b": 2.03}, "birefringence_at_long_wavelengths": 0.151, "birefringence_at_589_nm": 0.165, "abbe_number": 30, "onset_of_direct_absorption_at_1_per_μm_eV": 5.09, "onset_above_band_gap_eV": 0.09, "onset_of_direct_absorption_at_10_per_μm_eV": 5.4, "direct_absorption_at_589_nm_per_μm": 0, "efficiency_of_an_ideal_solar_cell_0.5_μm_thick_by_direct_absorption_percent": 0.0}, "structure": {"cell": {"a": 5.492, "b": 5.459, "c": 5.725, "alpha": 67.99, "beta": 65.25, "gamma": 70.11}, "sites": [["Zn", "2i", 0.0532, 0.4194, 0.2556], ["Ti", "2i", 0.2517, 0.9081, 0.0815], ["O", "2i", 0.0456, 0.7708, 0.9583], ["O", "2i", 0.1978, 0.6547, 0.3881], ["O", "2i", 0.3953, 0.1533, 0.1518]], "relaxed_in": "r²SCAN", "starting_structure": "a calculated one from the Alexandria database"}, "ground_state": {"method": "r²SCAN", "program": "dft", "energy_above_hull_meV_per_atom": 135, "magnetic_order": "none"}, "notes_on_the_results": {"notes": ["Every transition is moved up by 1.33 eV, which makes the least direct gap 5.03 eV, as in HSE06. The band gap in HSE06 is 4.99 eV, and without phonons nothing is absorbed between the two.", "The transition across r²SCAN's least direct gap, at a point near k = (0.13, 0.15, 0.2), is weak: its Kane energy 2|p|²/m is 0.04 eV, as a mean over polarisations. The first transition at that point whose mean Kane energy is 1 eV or more lies 2.95 eV higher.", "Some polarisation reaches 1 per μm at 5.05 eV, and at 5.14 eV all of them do, a spread of 0.09 eV. The first polarisation lies at 36° from a and the last at 52° from b, 76° apart.", "Up to 12 eV, the mean ε₂, smoothed by 0.1 eV, has peaks of 3.4 at 6.2 eV and 5.7 at 8.1 eV.", "The remaining notes are on the crystal's structure and ground state.", "Another structure of this formula, one from the Materials Project in space group R-3, lies 126 meV per atom below the crystal."]}, "run_times": {"this_property": ["HSE06 single point with band energies (10 atoms, 36 k-points, bands at 10 k-points): 12 s on 16 vCPUs (AMD EPYC).", "r²SCAN single point with independent-particle optics (10 atoms, 5×5×5 k-mesh, 83 bands, k·p interpolation between the k-points): 52 s on 4 vCPUs (AMD EPYC).", "r²SCAN single point with independent-particle optics (10 atoms, 5×5×5 k-mesh, 1 k-point for the optics, 28 empty bands): 21 s on 4 vCPUs (AMD EPYC).", "Together these used 8.1 vCPU-minutes."]}}